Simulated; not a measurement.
{"formula": "MnPd2Au3", "space_group": "Fddd", "property": "altermagnetism and spin splitting", "method": {"name": "r²SCAN", "program": "dft", "known_error": "Its classing of a given order agreed with a second analysis for all 137 antiferromagnets in our tests, so it is as sure as the calculated order and structure."}, "notes": ["The values leave out spin–orbit coupling.", "The remaining notes are on the crystal's structure and ground state.", "r²SCAN can give a metal moments that are too large, or that the real one lacks, and can choose the wrong order."], "structure": {"origin_choice": 2, "cell": {"a": 5.679, "b": 8.03, "c": 17.104}, "sites": [["Mn", "8a", 0.125, 0.125, 0.125], ["Pd", "16g", 0.125, 0.125, 0.2924], ["Au", "8b", 0.125, 0.125, 0.625], ["Au", "16g", 0.125, 0.125, 0.4575]], "relaxed_in": "r²SCAN", "starting_structure": "a calculated one from the Alexandria database"}, "values": {"is_altermagnet": false, "largest_spin_moment_within_a_sphere_μB": 4.33}, "ground_state": {"method": "r²SCAN", "program": "dft", "energy_above_hull_meV_per_atom": 48, "magnetic_order": "antiferromagnetic"}, "notes_on_the_results": {"notes": ["In the calculated order, spins are opposed in 3/4 of the Mn–Mn pairs at 4.93 Å and in none at 5.68 Å. The real crystal's pattern can be another.", "It isn't an altermagnet, since a translation takes one spin's atoms to the other's, which makes the two spins' bands the same at every k-point. None of the orders that were searched is one."]}}